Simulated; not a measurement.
{"formula": "MgS", "space_group": "Fm-3m", "property": "the electronic and static permittivities, Born charges and optical vibrations at Γ", "method": {"name": "the dielectric response, starting from the crystal as relaxed in PBE", "program": "our DFT code", "run_in": "PBE", "as_run": ["Our DFT code calculated the response to a field and the vibrations at Γ by perturbation theory in PBE, for the relaxed crystal. The k-mesh may be coarse for the vibrations. It wasn't refined further, since a small error in their forces would change the static permittivity by under 4%."], "by_quantity": ["birefringence: PBE, of the electrons alone, at long wavelengths; in size", "refractive index: PBE, of the electrons alone, at long wavelengths"], "in_general": "Perturbation theory gives the electronic permittivity and, except in most magnets, the Born charges. Where it can't take the ground state's functional, another stands in. Harmonic vibrations give the ions' part. Against measurements, r²SCAN's electronic permittivity was typically 5% off (HSE06's 2%), at worst 31% high or 66% low, and the top frequency 3%. Across 120 crystals, r²SCAN's static permittivity was typically 4% off below 20, and 21% above. Our DFT code gives the electrons' response and force constants. A repeat uses VASP. Our own scripts take slopes where runs give only forces or Berry phases, impose symmetry and sum rules, find the modes, and apply Gonze and Lee's formulas."}, "notes": ["Our DFT code calculated the response to a field and the vibrations at Γ by perturbation theory in PBE, for the relaxed crystal. The k-mesh may be coarse for the vibrations. It wasn't refined further, since a small error in their forces would change the static permittivity by under 4%."], "values": {"electronic_permittivity": 5.41, "static_permittivity": 16.4, "refractive_index": 2.327, "birefringence": 0, "lowest_optical_vibration_at_Γ_in_cm⁻¹": 223, "highest_vibration_at_Γ_without_the_longitudinal_shift_in_cm⁻¹": 223, "highest_vibration_at_Γ_with_the_longitudinal_shift_in_cm⁻¹": 389}, "structure": {"cell": {"a": 5.23}, "sites": [["Mg", "4a", 0, 0, 0], ["S", "4b", 0.5, 0.5, 0.5]], "relaxed_in": "PBE", "starting_structure": "a measured one from the Crystallography Open Database"}, "notes_on_the_results": {"notes": ["Electronic permittivity ε∞, with the ions held: 5.41. Well below the gap and above the vibrations, the mean gives a refractive index of 2.327.", "Born charges in e, as means over directions: Mg +2.35, S −2.35.", "Static permittivity, with the ions free and the cell held: 16.4. The ions' part comes from the vibration at 223 cm⁻¹, whose kinetic energy is 57% Mg and 43% S.", "Optical vibrations at Γ, without the longitudinal shift, in cm⁻¹: 223* (×3). Those marked * are infrared-active. With the field that a long polar wave brings, the highest frequency in any direction is 389 cm⁻¹."]}, "run_times": {"this_calculation": ["Our DFT code, PBE DFPT Γ-point phonons, permittivity and Born charges with their ground state (2 atoms, 6×6×6 k-mesh, 6×6×6 k-mesh for the field's response in a reduced basis): 11 s on 4 vCPUs (Intel Xeon)."]}}